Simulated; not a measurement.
{"material": "amorphous Be₀.₆Zr₀.₄O₁.₄ on InP", "family": "amorphous insulators on silicon, germanium and other cubic channels", "design": {"channel": "InP", "host": "Be", "guest": "Zr", "share": 0.4, "nitrogen": 0}, "what": "one periodic stack of amorphous Be₀.₆Zr₀.₄O₁.₄ and InP(001), with two interfaces", "formula": "Be42In48Zr28O110P40", "method": "A stack is periodic, with two abrupt interfaces on InP(001), and has no native oxide, interlayer, hydrogen or fixed charge. Both of the channel's faces end in In. The insulator has just enough extra anions to take the electrons of the faces' cut bonds. The insulator was melted and quenched between the faces by the learned potential PET-MAD, with every mass set to 25 u, under restraints that keep the channel whole, its back bonds free of anions, the anions apart and the film unpolarised. Then r²SCAN relaxed it for up to about eight steps at one k-point, with the channel's inner planes held, and lined up the two sides by the potentials at their atoms. The insulator's edges are medians over 6 cells of the glass alone, which PET-MAD quenched and r²SCAN relaxed. They are from PBE0 with 1/ε∞ of exact exchange, in one snapshot of PET-MAD's zero-point and 300 K vibrations. The channel's edges are HSE06's at r²SCAN's lattice, with the valence edge raised as spin–orbit coupling raises r²SCAN's. The code is our DFT code, but for the channel's lattice and spin–orbit shift and the glass's ε∞, which are VASP's.", "check_against_measurements": {"summary": "This method failed its check, against internal photoemission from one group on 12 channels and photoemission from seven groups on silicon. Between channels, a change in the insulator's conduction edge over the channel's valence edge was 0.68 eV off (root mean square), where 0.5 was allowed and predicting no change gives 0.70. A change of insulator was 0.69 eV off for electrons, against 0.64, and 0.87 for holes, against 0.92. Without silica, both were about twice as far off as predicting no change. Against internal photoemission, the conduction edges of insulators other than silica lay 0.5 eV too low on silicon, on average, and 0.5 eV too high on germanium. Barriers for holes were 0.7 eV too high on average, and Al₂O₃'s and HfO₂'s on silicon 0.9 to 2.3 eV too high. Nine of the alloy channels weren't compared, SiGe among them. The channel's gap, which the barrier for electrons subtracts, is unchecked, as are the density, the permittivity and the bonds.", "properties": {}}, "caveats": ["The potential feels no long-range field, and it sets where the ions near the interface end up, and so the interface's dipole. Melting eight pairs again in r²SCAN moved their mean barriers by up to 0.7 eV, and the standard errors leave that out.", "A stack has a gap if r²SCAN gives it over 0.3 eV at its one k-point. The others are averaged in, and the mean is unsound if they are the majority.", "By our own rule, a cell is partly crystallised if its cations' strongest Bragg peak is over half a perfect crystal's. Glassy ones have 0.15 to 0.4 of it, and some lie between.", "The hybrid's gaps of these glasses can miss those of real films by about 2 eV either way. Silica's is 9.9 eV against a measured 8.9 (Afanas'ev and Stesmans, 2000)."], "this_stack": {"electron_barrier_ev": 3.007, "hole_barrier_ev": 2.111, "r2scan_gap_at_one_k_point_ev": 1.629}, "mean_of_all_stacks": {"electron_barrier_ev": 2.793, "hole_barrier_ev": 2.324, "percent_with_a_gap": 100.0}, "partly_crystallised": false, "strongest_bragg_peak_of_the_cations": 0.159, "mean_atom_of_the_channel_faces": {"bonds_to_insulator_anions": 2.188, "bonds_to_insulator_cations": 0.375, "bonds_along_the_face": 0.0, "share_with_under_four_bonds": 0.062}, "largest_force_left_ev_angstrom": 0.127, "quench_ps": 14.4, "structure_from_learned_potential": {"lattice_angstrom": [[11.81, 0.0, 0.0], [0.0, 11.81, 0.0], [0.0, 0.0, 31.867]], "sites_fractional": [["In", 0.9693, 0.9771, 0.4585], ["In", 0.2454, 0.2472, 0.4666], ["In", 0.039, 0.5511, 0.4654], ["In", 0.2614, 0.7652, 0.4606], ["In", 0.5229, 0.0389, 0.4668], ["In", 0.7454, 0.2698, 0.4658], ["In", 0.5248, 0.5513, 0.4796], ["In", 0.7623, 0.7466, 0.4571], ["P", 0.1302, 0.3867, 0.4226], ["P", 0.3753, 0.1291, 0.4192], ["P", 0.1273, 0.8826, 0.4161], ["P", 0.3875, 0.6293, 0.4219], ["P", 0.6156, 0.3905, 0.4185], ["P", 0.8704, 0.1337, 0.4172], ["P", 0.6257, 0.884, 0.4193], ["P", 0.8891, 0.6246, 0.4137], ["In", 0.0022, 0.2549, 0.3724], ["In", 0.2542, 0.0052, 0.3703], ["In", 0.0056, 0.7554, 0.3687], ["In", 0.2575, 0.503, 0.3726], ["In", 0.5049, 0.2585, 0.3719], ["In", 0.7518, 0.0035, 0.3705], ["In", 0.5055, 0.7562, 0.3716], ["In", 0.7495, 0.4967, 0.3715], ["P", 0.125, 0.125, 0.3243], ["P", 0.375, 0.375, 0.3243], ["P", 0.125, 0.625, 0.3243], ["P", 0.375, 0.875, 0.3243], ["P", 0.625, 0.125, 0.3243], ["P", 0.875, 0.375, 0.3243], ["P", 0.625, 0.625, 0.3243], ["P", 0.875, 0.875, 0.3243], ["In", 0.0, 0.0, 0.2779], ["In", 0.25, 0.25, 0.2779], ["In", 0.0, 0.5, 0.2779], ["In", 0.25, 0.75, 0.2779], ["In", 0.5, 0.0, 0.2779], ["In", 0.75, 0.25, 0.2779], ["In", 0.5, 0.5, 0.2779], ["In", 0.75, 0.75, 0.2779], ["P", 0.125, 0.375, 0.2316], ["P", 0.375, 0.125, 0.2316], ["P", 0.125, 0.875, 0.2316], ["P", 0.375, 0.625, 0.2316], ["P", 0.625, 0.375, 0.2316], ["P", 0.875, 0.125, 0.2316], ["P", 0.625, 0.875, 0.2316], ["P", 0.875, 0.625, 0.2316], ["In", 0.0, 0.25, 0.1853], ["In", 0.25, 0.0, 0.1853], ["In", 0.0, 0.75, 0.1853], ["In", 0.25, 0.5, 0.1853], ["In", 0.5, 0.25, 0.1853], ["In", 0.75, 0.0, 0.1853], ["In", 0.5, 0.75, 0.1853], ["In", 0.75, 0.5, 0.1853], ["P", 0.125, 0.125, 0.139], ["P", 0.375, 0.375, 0.139], ["P", 0.125, 0.625, 0.139], ["P", 0.375, 0.875, 0.139], ["P", 0.625, 0.125, 0.139], ["P", 0.875, 0.375, 0.139], ["P", 0.625, 0.625, 0.139], ["P", 0.875, 0.875, 0.139], ["In", 0.0042, 0.0007, 0.0931], ["In", 0.2498, 0.2523, 0.0922], ["In", 0.0029, 0.497, 0.0936], ["In", 0.2547, 0.7484, 0.0934], ["In", 0.5033, 0.9967, 0.0927], ["In", 0.7503, 0.252, 0.0928], ["In", 0.5045, 0.4937, 0.0912], ["In", 0.7469, 0.7527, 0.0947], ["P", 0.1323, 0.3831, 0.0448], ["P", 0.3789, 0.1238, 0.0462], ["P", 0.1331, 0.8755, 0.0478], ["P", 0.3854, 0.6311, 0.0464], ["P", 0.6422, 0.3823, 0.0423], ["P", 0.8912, 0.1405, 0.0487], ["P", 0.6395, 0.8848, 0.0428], ["P", 0.8684, 0.6201, 0.0532], ["In", 0.0131, 0.2609, 0.996], ["In", 0.2413, 0.0102, 0.0013], ["In", 0.982, 0.7567, 0.0107], ["In", 0.2322, 0.5392, 0.0028], ["In", 0.5306, 0.2322, 0.0081], ["In", 0.7944, 0.9993, 0.0036], ["In", 0.5428, 0.7292, 0.0034], ["In", 0.791, 0.5123, 0.989], ["O", 0.5611, 0.7855, 0.6412], ["O", 0.5499, 0.0302, 0.6246], ["Be", 0.6527, 0.0818, 0.5985], ["O", 0.6975, 0.1769, 0.7266], ["Be", 0.8754, 0.0818, 0.838], ["Zr", 0.0331, 0.1982, 0.7596], ["O", 0.0436, 0.6097, 0.8314], ["O", 0.0578, 0.2286, 0.6035], ["Be", 0.3804, 0.9337, 0.5419], ["O", 0.3118, 0.9349, 0.8063], ["Zr", 0.0874, 0.1566, 0.6613], ["O", 0.6567, 0.3645, 0.6434], ["O", 0.0911, 0.9245, 0.8139], ["Be", 0.9951, 0.9595, 0.7839], ["O", 0.9318, 0.6667, 0.7526], ["O", 0.4296, 0.0894, 0.8521], ["O", 0.4706, 0.0822, 0.7019], ["Be", 0.244, 0.2295, 0.8164], ["Be", 0.8442, 0.717, 0.9133], ["Be", 0.176, 0.5191, 0.9103], ["Zr", 0.1645, 0.7449, 0.5567], ["Be", 0.0107, 0.6152, 0.9481], ["O", 0.868, 0.462, 0.6992], ["O", 0.3003, 0.0177, 0.938], ["O", 0.7967, 0.4718, 0.7883], ["Be", 0.6815, 0.1066, 0.9289], ["Be", 0.5054, 0.7828, 0.9078], ["O", 0.2522, 0.1999, 0.6831], ["Be", 0.8563, 0.0257, 0.6318], ["O", 0.2028, 0.8674, 0.6009], ["O", 0.0497, 0.2625, 0.9253], ["O", 0.651, 0.9133, 0.705], ["O", 0.9202, 0.8967, 0.9777], ["O", 0.0521, 0.027, 0.8918], ["Zr", 0.3806, 0.1318, 0.647], ["Zr", 0.7678, 0.5724, 0.7352], ["Zr", 0.3307, 0.5127, 0.6013], ["Be", 0.1743, 0.4029, 0.7632], ["Zr", 0.73, 0.3074, 0.7621], ["O", 0.504, 0.9469, 0.5207], ["O", 0.82, 0.1647, 0.5151], ["Be", 0.9646, 0.3887, 0.7213], ["Be", 0.4637, 0.6959, 0.6449], ["Be", 0.4955, 0.9049, 0.6224], ["O", 0.3713, 0.9489, 0.6545], ["O", 0.3418, 0.167, 0.7889], ["Be", 0.989, 0.6705, 0.8714], ["O", 0.427, 0.8709, 0.7335], ["O", 0.6449, 0.6501, 0.7769], ["Zr", 0.2392, 0.2266, 0.5663], ["Zr", 0.3262, 0.7037, 0.7225], ["O", 0.7689, 0.7522, 0.7189], ["Be", 0.3183, 0.8441, 0.6269], ["Be", 0.4032, 0.7454, 0.5501], ["O", 0.1261, 0.125, 0.9787], ["O", 0.2077, 0.7627, 0.7695], ["Be", 0.3162, 0.3062, 0.6973], ["O", 0.9545, 0.0816, 0.7998], ["O", 0.297, 0.0346, 0.5503], ["O", 0.4016, 0.216, 0.594], ["O", 0.6965, 0.0156, 0.5568], ["O", 0.1505, 0.2867, 0.7883], ["Zr", 0.6371, 0.0686, 0.6862], ["Be", 0.2077, 0.4962, 0.694], ["O", 0.6229, 0.5081, 0.8531], ["Be", 0.6974, 0.1797, 0.8528], ["Be", 0.72, 0.4886, 0.5206], ["O", 0.4187, 0.5667, 0.7279], ["O", 0.83, 0.1907, 0.8601], ["O", 0.2172, 0.0943, 0.6181], ["Zr", 0.5127, 0.6163, 0.8259], ["O", 0.464, 0.5658, 0.6425], ["O", 0.897, 0.2958, 0.7579], ["Be", 0.618, 0.9176, 0.5424], ["O", 0.4196, 0.8527, 0.5861], ["O", 0.6466, 0.4287, 0.7316], ["Zr", 0.8013, 0.4674, 0.6382], ["Be", 0.1078, 0.0217, 0.8466], ["O", 0.977, 0.7767, 0.5627], ["O", 0.1843, 0.4576, 0.8688], ["O", 0.0577, 0.5748, 0.9072], ["O", 0.2673, 0.4872, 0.9427], ["O", 0.7417, 0.1143, 0.6372], ["Be", 0.9862, 0.9865, 0.7093], ["O", 0.5172, 0.3097, 0.8761], ["O", 0.4472, 0.7447, 0.788], ["O", 0.1132, 0.6083, 0.5888], ["O", 0.3289, 0.232, 0.9226], ["O", 0.4527, 0.4268, 0.5781], ["O", 0.6912, 0.6228, 0.4988], ["O", 0.1855, 0.6148, 0.7127], ["O", 0.0924, 0.6357, 0.985], ["Zr", 0.7287, 0.767, 0.6541], ["Be", 0.0582, 0.4996, 0.8615], ["O", 0.6051, 0.1746, 0.4987], ["Zr", 0.7936, 0.5019, 0.8489], ["Zr", 0.5106, 0.297, 0.547], ["Zr", 0.9725, 0.1606, 0.5443], ["O", 0.6498, 0.2377, 0.8129], ["Be", 0.889, 0.783, 0.7387], ["O", 0.3157, 0.6598, 0.5714], ["Be", 0.1182, 0.477, 0.6105], ["Zr", 0.4664, 0.2638, 0.8143], ["O", 0.7383, 0.3855, 0.8977], ["O", 0.4805, 0.6985, 0.9429], ["O", 0.6813, 0.5805, 0.6766], ["Be", 0.9616, 0.3336, 0.5981], ["Zr", 0.6055, 0.8087, 0.7552], ["O", 0.6448, 0.8965, 0.8033], ["Be", 0.5454, 0.5799, 0.9443], ["O", 0.953, 0.037, 0.667], ["O", 0.9845, 0.462, 0.6156], ["Zr", 0.8901, 0.3037, 0.9047], ["O", 0.3176, 0.3253, 0.8416], ["O", 0.266, 0.4016, 0.7239], ["O", 0.9451, 0.8998, 0.7435], ["O", 0.5177, 0.4645, 0.9264], ["O", 0.9788, 0.7825, 0.8997], ["Be", 0.2299, 0.9915, 0.5871], ["O", 0.8478, 0.8719, 0.4884], ["O", 0.0331, 0.2795, 0.6994], ["O", 0.6905, 0.8085, 0.5482], ["O", 0.5962, 0.4253, 0.5174], ["O", 0.357, 0.2741, 0.5166], ["Be", 0.4196, 0.9615, 0.6995], ["O", 0.5025, 0.6817, 0.5277], ["O", 0.8053, 0.8938, 0.626], ["O", 0.3097, 0.8211, 0.5203], ["O", 0.7922, 0.5016, 0.5674], ["O", 0.8043, 0.4163, 0.4925], ["O", 0.2096, 0.3946, 0.5784], ["Be", 0.7005, 0.139, 0.5347], ["Be", 0.3585, 0.4686, 0.7562], ["Zr", 0.9154, 0.9313, 0.9125], ["O", 0.9995, 0.9955, 0.5211], ["O", 0.4537, 0.4016, 0.7812], ["O", 0.8299, 0.9704, 0.8569], ["O", 0.6419, 0.0861, 0.8826], ["Be", 0.6019, 0.4106, 0.8902], ["O", 0.5222, 0.9148, 0.9105], ["Be", 0.8886, 0.4269, 0.529], ["Zr", 0.4505, 0.0781, 0.911], ["Zr", 0.9399, 0.6107, 0.5772], ["O", 0.799, 0.0729, 0.9436], ["O", 0.8833, 0.645, 0.9549], ["Be", 0.1998, 0.8717, 0.7965], ["O", 0.1393, 0.6772, 0.495], ["O", 0.1347, 0.196, 0.516], ["O", 0.2012, 0.1178, 0.8472], ["O", 0.6497, 0.2135, 0.5774], ["O", 0.0839, 0.0639, 0.7256], ["Zr", 0.09, 0.6178, 0.7698], ["Zr", 0.1758, 0.1467, 0.9161], ["Be", 0.3294, 0.0624, 0.82], ["O", 0.8807, 0.3661, 0.9679], ["O", 0.9462, 0.4175, 0.865], ["Zr", 0.5433, 0.4469, 0.6794], ["O", 0.244, 0.5043, 0.7878], ["O", 0.7613, 0.8259, 0.9118], ["Zr", 0.86, 0.9077, 0.5536], ["Zr", 0.6647, 0.9034, 0.8674], ["O", 0.5598, 0.7437, 0.8655], ["O", 0.3453, 0.741, 0.6603], ["O", 0.9507, 0.3286, 0.5488], ["O", 0.4349, 0.3134, 0.6771], ["Zr", 0.3725, 0.3932, 0.8995], ["Be", 0.6285, 0.7059, 0.5305], ["Be", 0.3901, 0.861, 0.7815], ["O", 0.9097, 0.0485, 0.5872], ["O", 0.2102, 0.479, 0.6477], ["Be", 0.2763, 0.4673, 0.8329], ["O", 0.639, 0.595, 0.9782], ["O", 0.9659, 0.5368, 0.5219], ["O", 0.8492, 0.6442, 0.8715], ["O", 0.5749, 0.1417, 0.9557], ["O", 0.3851, 0.5336, 0.8544], ["Be", 0.7277, 0.2526, 0.619], ["O", 0.8385, 0.652, 0.6285], ["O", 0.8462, 0.307, 0.6212], ["O", 0.0567, 0.4584, 0.7484]]}, "structure_after_r2scan": {"lattice_angstrom": [[11.81, 0.0, 0.0], [0.0, 11.81, 0.0], [0.0, 0.0, 31.867]], "sites_fractional": [["In", 0.9629, 0.9699, 0.4585], ["In", 0.2292, 0.2346, 0.4652], ["In", 0.0243, 0.5418, 0.4642], ["In", 0.2511, 0.7543, 0.4596], ["In", 0.5075, 0.0283, 0.4652], ["In", 0.7332, 0.2572, 0.4656], ["In", 0.5116, 0.5328, 0.4785], ["In", 0.7486, 0.7378, 0.4582], ["P", 0.1232, 0.3821, 0.4217], ["P", 0.3655, 0.1243, 0.4175], ["P", 0.1213, 0.878, 0.4159], ["P", 0.3814, 0.6224, 0.4208], ["P", 0.6077, 0.3828, 0.418], ["P", 0.8676, 0.1295, 0.4174], ["P", 0.6194, 0.8798, 0.4188], ["P", 0.8788, 0.6214, 0.4132], ["In", 0.9986, 0.2511, 0.3725], ["In", 0.2482, 0.999, 0.3697], ["In", 0.0, 0.7503, 0.3691], ["In", 0.2529, 0.4987, 0.3725], ["In", 0.4985, 0.2521, 0.3716], ["In", 0.7488, 0.9996, 0.371], ["In", 0.5007, 0.7514, 0.3717], ["In", 0.7434, 0.4907, 0.3719], ["P", 0.125, 0.125, 0.3243], ["P", 0.375, 0.375, 0.3243], ["P", 0.125, 0.625, 0.3243], ["P", 0.375, 0.875, 0.3243], ["P", 0.625, 0.125, 0.3243], ["P", 0.875, 0.375, 0.3243], ["P", 0.625, 0.625, 0.3243], ["P", 0.875, 0.875, 0.3243], ["In", 0.0, 0.0, 0.2779], ["In", 0.25, 0.25, 0.2779], ["In", 0.0, 0.5, 0.2779], ["In", 0.25, 0.75, 0.2779], ["In", 0.5, 0.0, 0.2779], ["In", 0.75, 0.25, 0.2779], ["In", 0.5, 0.5, 0.2779], ["In", 0.75, 0.75, 0.2779], ["P", 0.125, 0.375, 0.2316], ["P", 0.375, 0.125, 0.2316], ["P", 0.125, 0.875, 0.2316], ["P", 0.375, 0.625, 0.2316], ["P", 0.625, 0.375, 0.2316], ["P", 0.875, 0.125, 0.2316], ["P", 0.625, 0.875, 0.2316], ["P", 0.875, 0.625, 0.2316], ["In", 0.0, 0.25, 0.1853], ["In", 0.25, 0.0, 0.1853], ["In", 0.0, 0.75, 0.1853], ["In", 0.25, 0.5, 0.1853], ["In", 0.5, 0.25, 0.1853], ["In", 0.75, 0.0, 0.1853], ["In", 0.5, 0.75, 0.1853], ["In", 0.75, 0.5, 0.1853], ["P", 0.125, 0.125, 0.139], ["P", 0.375, 0.375, 0.139], ["P", 0.125, 0.625, 0.139], ["P", 0.375, 0.875, 0.139], ["P", 0.625, 0.125, 0.139], ["P", 0.875, 0.375, 0.139], ["P", 0.625, 0.625, 0.139], ["P", 0.875, 0.875, 0.139], ["In", 0.0042, 0.9996, 0.0929], ["In", 0.2486, 0.2525, 0.0917], ["In", 0.002, 0.4968, 0.0931], ["In", 0.2545, 0.747, 0.0935], ["In", 0.5023, 0.9971, 0.0921], ["In", 0.7509, 0.25, 0.0926], ["In", 0.5034, 0.4934, 0.0908], ["In", 0.7464, 0.7519, 0.094], ["P", 0.127, 0.3787, 0.0432], ["P", 0.3751, 0.122, 0.0451], ["P", 0.1289, 0.87, 0.0473], ["P", 0.3787, 0.6262, 0.045], ["P", 0.6402, 0.378, 0.0418], ["P", 0.8877, 0.1349, 0.0475], ["P", 0.6341, 0.8796, 0.0413], ["P", 0.8619, 0.6138, 0.0521], ["In", 0.007, 0.2535, 0.9944], ["In", 0.2382, 0.004, 0.0009], ["In", 0.9777, 0.7504, 0.0103], ["In", 0.2236, 0.5356, 0.0003], ["In", 0.5269, 0.2295, 0.0063], ["In", 0.7895, 0.9933, 0.0025], ["In", 0.5357, 0.7226, 0.0014], ["In", 0.7794, 0.5018, 0.9882], ["O", 0.5487, 0.7606, 0.6361], ["O", 0.5327, 0.0029, 0.6226], ["Be", 0.6345, 0.0617, 0.5971], ["O", 0.6776, 0.1562, 0.7247], ["Be", 0.8578, 0.0656, 0.8363], ["Zr", 0.0134, 0.1795, 0.7576], ["O", 0.0252, 0.5895, 0.8302], ["O", 0.0336, 0.2121, 0.6029], ["Be", 0.365, 0.9174, 0.5401], ["O", 0.2935, 0.9131, 0.806], ["Zr", 0.0678, 0.1365, 0.6594], ["O", 0.6355, 0.3482, 0.642], ["O", 0.0729, 0.9053, 0.8129], ["Be", 0.9768, 0.9405, 0.783], ["O", 0.9154, 0.6457, 0.7519], ["O", 0.4148, 0.0697, 0.851], ["O", 0.4537, 0.063, 0.6992], ["Be", 0.2265, 0.2082, 0.8145], ["Be", 0.8269, 0.7004, 0.9119], ["Be", 0.1587, 0.5014, 0.9092], ["Zr", 0.1495, 0.7269, 0.5555], ["Be", 0.9959, 0.604, 0.9466], ["O", 0.8488, 0.444, 0.6976], ["O", 0.2879, 0.0041, 0.9366], ["O", 0.7779, 0.4513, 0.7876], ["Be", 0.6681, 0.0939, 0.9281], ["Be", 0.489, 0.7712, 0.9081], ["O", 0.232, 0.1816, 0.6807], ["Be", 0.8373, 0.005, 0.6307], ["O", 0.1878, 0.851, 0.5984], ["O", 0.035, 0.2438, 0.9236], ["O", 0.6289, 0.8881, 0.7024], ["O", 0.9099, 0.8851, 0.9756], ["O", 0.0363, 0.0091, 0.8905], ["Zr", 0.359, 0.1125, 0.6455], ["Zr", 0.7492, 0.5528, 0.735], ["Zr", 0.3115, 0.4948, 0.5997], ["Be", 0.1553, 0.3817, 0.7614], ["Zr", 0.7099, 0.2861, 0.7607], ["O", 0.4879, 0.9312, 0.5178], ["O", 0.8035, 0.1486, 0.5146], ["Be", 0.9447, 0.369, 0.7195], ["Be", 0.448, 0.675, 0.6424], ["Be", 0.4977, 0.8749, 0.6154], ["O", 0.3297, 0.9387, 0.657], ["O", 0.3234, 0.1431, 0.7876], ["Be", 0.9704, 0.6509, 0.87], ["O", 0.4075, 0.854, 0.7326], ["O", 0.6257, 0.632, 0.7766], ["Zr", 0.2243, 0.2096, 0.5639], ["Zr", 0.3087, 0.6838, 0.721], ["O", 0.7528, 0.7335, 0.7195], ["Be", 0.3016, 0.8323, 0.6272], ["Be", 0.3877, 0.7274, 0.5487], ["O", 0.1186, 0.1148, 0.9781], ["O", 0.1891, 0.7424, 0.7684], ["Be", 0.2961, 0.2872, 0.6952], ["O", 0.9346, 0.0624, 0.7975], ["O", 0.2813, 0.0174, 0.5477], ["O", 0.3856, 0.1983, 0.5925], ["O", 0.6795, 0.9989, 0.5549], ["O", 0.133, 0.2653, 0.7863], ["Zr", 0.6188, 0.0457, 0.6848], ["Be", 0.1864, 0.476, 0.6927], ["O", 0.6067, 0.4905, 0.8519], ["Be", 0.6815, 0.1646, 0.8519], ["Be", 0.7079, 0.4728, 0.519], ["O", 0.399, 0.5447, 0.7255], ["O", 0.8141, 0.1751, 0.8581], ["O", 0.1958, 0.0806, 0.6138], ["Zr", 0.4981, 0.6035, 0.8267], ["O", 0.4463, 0.5449, 0.6402], ["O", 0.8764, 0.2763, 0.7553], ["Be", 0.6036, 0.9028, 0.538], ["O", 0.4047, 0.8368, 0.5848], ["O", 0.6303, 0.4098, 0.7302], ["Zr", 0.7812, 0.4498, 0.6372], ["Be", 0.0932, 0.0011, 0.8459], ["O", 0.9608, 0.7586, 0.561], ["O", 0.1683, 0.4405, 0.8675], ["O", 0.0403, 0.5565, 0.9061], ["O", 0.2528, 0.4738, 0.9408], ["O", 0.7218, 0.0958, 0.6358], ["Be", 0.9681, 0.9667, 0.7082], ["O", 0.5002, 0.293, 0.8747], ["O", 0.4284, 0.724, 0.7861], ["O", 0.0982, 0.5904, 0.5879], ["O", 0.3134, 0.2167, 0.92], ["O", 0.43, 0.4135, 0.5723], ["O", 0.676, 0.6067, 0.4961], ["O", 0.1681, 0.5959, 0.711], ["O", 0.0826, 0.6302, 0.9816], ["Zr", 0.7129, 0.7468, 0.6547], ["Be", 0.0412, 0.4808, 0.8607], ["O", 0.5907, 0.1612, 0.4972], ["Zr", 0.7777, 0.4821, 0.848], ["Zr", 0.4948, 0.28, 0.5458], ["Zr", 0.9554, 0.1459, 0.5445], ["O", 0.6307, 0.2162, 0.8115], ["Be", 0.8728, 0.7626, 0.7388], ["O", 0.3005, 0.6421, 0.5697], ["Be", 0.0998, 0.4585, 0.6094], ["Zr", 0.4473, 0.2409, 0.8126], ["O", 0.7212, 0.366, 0.8967], ["O", 0.465, 0.685, 0.9424], ["O", 0.6615, 0.565, 0.6765], ["Be", 0.9414, 0.3178, 0.5968], ["Zr", 0.5865, 0.7909, 0.7549], ["O", 0.6251, 0.8801, 0.8027], ["Be", 0.5291, 0.5654, 0.9441], ["O", 0.9335, 0.0155, 0.6658], ["O", 0.9661, 0.4447, 0.6144], ["Zr", 0.8744, 0.2856, 0.9044], ["O", 0.2995, 0.3062, 0.8395], ["O", 0.2446, 0.3812, 0.7217], ["O", 0.9278, 0.8801, 0.7425], ["O", 0.5016, 0.4498, 0.9254], ["O", 0.9617, 0.7651, 0.897], ["Be", 0.2119, 0.9753, 0.5842], ["O", 0.8396, 0.8639, 0.4864], ["O", 0.0119, 0.2595, 0.6971], ["O", 0.6767, 0.794, 0.5417], ["O", 0.586, 0.4065, 0.5162], ["O", 0.3425, 0.2544, 0.5147], ["Be", 0.3933, 0.9458, 0.6989], ["O", 0.4871, 0.6649, 0.5259], ["O", 0.7851, 0.8737, 0.6246], ["O", 0.2965, 0.8047, 0.5194], ["O", 0.7781, 0.487, 0.5648], ["O", 0.7951, 0.4055, 0.4897], ["O", 0.1912, 0.3759, 0.5767], ["Be", 0.6837, 0.1233, 0.5339], ["Be", 0.3395, 0.4447, 0.7536], ["Zr", 0.9001, 0.9137, 0.9108], ["O", 0.9889, 0.9816, 0.5215], ["O", 0.4333, 0.3688, 0.7751], ["O", 0.8125, 0.9545, 0.8554], ["O", 0.6264, 0.0725, 0.882], ["Be", 0.5853, 0.3937, 0.8893], ["O", 0.5076, 0.9025, 0.9108], ["Be", 0.877, 0.4141, 0.527], ["Zr", 0.4374, 0.0687, 0.91], ["Zr", 0.9242, 0.5931, 0.5771], ["O", 0.7873, 0.0626, 0.9417], ["O", 0.8683, 0.6308, 0.9531], ["Be", 0.1812, 0.8503, 0.7961], ["O", 0.1269, 0.6664, 0.4929], ["O", 0.1175, 0.1817, 0.5138], ["O", 0.1863, 0.0964, 0.8459], ["O", 0.6302, 0.1941, 0.5767], ["O", 0.0648, 0.0453, 0.7242], ["Zr", 0.0732, 0.5968, 0.7687], ["Zr", 0.1612, 0.1282, 0.915], ["Be", 0.311, 0.0407, 0.8199], ["O", 0.8707, 0.3549, 0.9662], ["O", 0.9304, 0.3977, 0.8636], ["Zr", 0.5222, 0.4292, 0.6796], ["O", 0.2261, 0.4822, 0.786], ["O", 0.7447, 0.8099, 0.9105], ["Zr", 0.847, 0.8913, 0.5519], ["Zr", 0.6473, 0.8901, 0.8668], ["O", 0.5409, 0.7313, 0.8654], ["O", 0.3329, 0.7245, 0.659], ["O", 0.9348, 0.3141, 0.5471], ["O", 0.4143, 0.2963, 0.6748], ["Zr", 0.3566, 0.3774, 0.8977], ["Be", 0.6128, 0.6884, 0.528], ["Be", 0.3706, 0.8406, 0.7801], ["O", 0.891, 0.0299, 0.5864], ["O", 0.1907, 0.4597, 0.6464], ["Be", 0.2591, 0.4453, 0.8309], ["O", 0.6256, 0.5833, 0.9766], ["O", 0.9548, 0.5237, 0.5211], ["O", 0.8303, 0.6261, 0.8701], ["O", 0.5631, 0.1319, 0.9546], ["O", 0.3701, 0.5128, 0.8508], ["Be", 0.7063, 0.2354, 0.6182], ["O", 0.8194, 0.6329, 0.6273], ["O", 0.824, 0.291, 0.6185], ["O", 0.0386, 0.4378, 0.7462]]}, "definitions": "The barrier for holes is the channel's valence edge less the insulator's, and that for electrons is the insulator's conduction edge less the channel's. By our own rule, the glass's valence edge passes over one filled level for every 20 anions, which in oxides usually puts it 0.2 to 0.7 eV under the highest, and with nitrogen can put it further. Its conduction edge passes over up to as many empty levels that are spread over fewer than ten atoms.", "run_times": ["r²SCAN and HSE06 on the channel's crystal in our DFT code (8 atoms): 28 s on 16 vCPUs (AMD EPYC).", "melt, quench and vibrations of the glass with PET-MAD, 6 runs (120 atoms): 2,564 to 3,360 s each on 4 vCPUs (AMD EPYC).", "r²SCAN relaxation of the glass in our DFT code, 6 runs (120 atoms): 174 to 343 s each on 16 vCPUs (AMD EPYC, Intel Xeon).", "levels of the glass in our DFT code, once with HSE06 and twice with dielectric-dependent PBE0, 6 runs (120 atoms): 174 to 747 s each on 16 vCPUs (AMD EPYC, Intel Xeon).", "melt and quench of the insulator on the channel with PET-MAD, 10 runs (268 atoms): 1,334 to 3,686 s each on 16 vCPUs (AMD EPYC).", "r²SCAN relaxation of the stack in our DFT code, 10 runs (268 atoms): 171 to 715 s each on 16 vCPUs (AMD EPYC, Intel Xeon)."]}